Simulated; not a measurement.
{"formula": "K3LaTb2Se6", "space_group": "C2/m", "property": "refractive index and optical absorption", "method": {"name": "r²SCAN+rVV10 by independent particles, moved to HSE06's gap, without excitons, local fields, phonons or spin–orbit coupling", "program": "our DFT code", "known_error": "We have no test with 4f electrons held in the core, and in our tests on 54 other crystals with direct gaps over 1.2 eV, it missed the refractive index measured below the gap by 3% on average."}, "notes": ["The 4f electrons of Tb are held in the core, so every transition from or to them is missing, and the real crystal can absorb light below these onsets. r²SCAN+rVV10 misplaces the f levels of La, so the transitions from or to them are unreliable.", "The onsets share the error of HSE06's gap. In our tests on six semiconductors with 4f electrons in the core, HSE06's gap was narrower than the measured one, mostly an edge of absorption, by 0.35 eV on average and by up to 0.6.", "Coordinates of k are in the reciprocal axes of the conventional cell.", "The remaining notes are on the crystal's structure and ground state.", "Tb is calculated as trivalent, with its 4f electrons held in the core, so their moment and levels are left out. Its PAW file is pslibrary's, regenerated with an added f projector that was set by agreement with VASP.", "The gap in r²SCAN+rVV10 is usually too narrow, but the 4f levels that are left out, above all Pr's and Tb's, can really lie inside a wide gap, and make the real one narrower still."], "values": {"refractive_index_at_long_wavelengths": 2.27, "electronic_permittivity": 5.16, "refractive_index_at_589_nm": 2.42, "refractive_index_at_589_nm_by_polarisation": {"perpendicular to the ab plane": 2.3, "along b": 2.47, "along a": 2.47}, "birefringence_at_long_wavelengths": 0.128, "birefringence_at_589_nm": 0.175, "abbe_number": 11, "onset_of_direct_absorption_at_1_per_μm_eV": 3.38, "onset_above_band_gap_eV": 0.58, "onset_of_direct_absorption_at_10_per_μm_eV": 3.53, "direct_absorption_at_589_nm_per_μm": 0, "efficiency_of_an_ideal_solar_cell_0.5_μm_thick_by_direct_absorption_percent": 1.6}, "structure": {"cell": {"a": 7.381, "b": 12.789, "c": 7.945, "beta": 108.07}, "sites": [["K", "2a", 0, 0, 0], ["K", "4g", 0, 0.3354, 0], ["La", "2d", 0, 0.5, 0.5], ["Tb", "4h", 0, 0.167, 0.5], ["Se", "4i", 0.2255, 0, 0.7104], ["Se", "8j", 0.2426, 0.3278, 0.7109]], "relaxed_in": "r²SCAN+rVV10", "starting_structure": "a calculated one from the Alexandria database"}, "ground_state": {"method": "r²SCAN+rVV10", "program": "our DFT code", "energy_above_hull_meV_per_atom": 5, "magnetic_order_without_4f_moments": "none"}, "notes_on_the_results": {"notes": ["Every transition is moved up by 0.49 eV, which makes the least direct gap 3.21 eV, as in HSE06. The band gap in HSE06 is 2.80 eV, and without phonons nothing is absorbed between the two.", "The transition across r²SCAN+rVV10's least direct gap, at a point near k = (0, 0.85, 0), is forbidden or nearly so: its Kane energy 2|p|²/m is under 0.01 eV. The first transition at that point whose mean Kane energy is 1 eV or more lies 0.35 eV higher.", "Some polarisation reaches 1 per μm at 3.37 eV, and at 3.49 eV all of them do, a spread of 0.12 eV. The first polarisation lies at 5° from a and the last nearly perpendicular to the ab plane, 81° apart.", "Up to 10 eV, the mean ε₂, smoothed by 0.1 eV, has peaks of 7.9 at 4.0 eV, 7.7 at 6.9 eV and 8.1 at 7.5 eV.", "Sunlight (AM1.5G) offers 3.1 mA/cm² above the band gap of 2.80 eV, of which a film 500 nm thick on a mirror, with no reflection at its front, absorbs 0.7 by direct transitions. With only the radiative loss of a perfect absorber with that gap, a film's efficiency would be 1.6%. With so indirect a gap a real film also absorbs with a phonon's help, as silicon does, and could be far more efficient."]}, "run_times": {"this_property": ["Our DFT code, HSE06 single point with band energies (12 atoms, 3×3×3 k-mesh, bands at 7 k-points): 3.0 min on 16 vCPUs (Intel Xeon).", "Our DFT code, r²SCAN+rVV10 single point with independent-particle optics (12 atoms, 48 k-points, 163 bands, k·p interpolation between the k-points): 58 s on 4 vCPUs (AMD EPYC).", "Our DFT code, r²SCAN+rVV10 single point with independent-particle optics (12 atoms, 48 k-points, 1 k-point for the optics, 49 empty bands): 24 s on 4 vCPUs (AMD EPYC).", "Together these used 54 vCPU-minutes."]}}